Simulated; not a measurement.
{"material": "amorphous SiO₂/largely crystalline HfO₂ with an oxide layer of 75% Y and 25% Ga", "family": "dipole layers between amorphous silica and largely crystalline hafnia", "design": {"dopant": "Ga", "codopant": "Y", "share": 75}, "added_cations_1e14_per_cm2": {"Ga": 1.81, "Y": 5.44}, "method": "Learned potentials made this structure. NEP89 quenched the two films, and PET-MAD relaxed them, and then, with every mass set to 25 u, melted the middle of the stack at 5000 K, held it at 3200 K for 4.5 ps, cooled it to 1400 K in 9 ps and then to 100 K, and relaxed it. r²SCAN at 500 eV (PAW, Γ point, dipole correction) then relaxed it for up to 12 steps, towards 0.12 eV/Å. Atoms tagged 0 stayed where the potentials put them, and those tagged 2 moved as one body. The undoped stacks' and crystalline oxides' values were calculated beforehand in the DFT code, with the same PAW files. A threshold shift is the vacuum step of a blank, which is the same stack with a layer of HfO₂, less this stack's.", "check_against_measurements": "This method missed its check: for six elements, differences between mean shifts were 0.32 V off, where 0.25 was allowed and predicting no change gives 0.44. That supports a large change's direction, and not its size. The other quantities are unchecked. No measured shift was compared for Ga. Measured with Y alone, in other stacks: −0.14 V for 0.1 nm of its oxide, and −0.22 V for 0.7 nm (Zheng et al., IEEE Transactions on Electron Devices, 2022).", "limits": "There is no silicon channel, gate metal or fixed charge, and the layer was put at the interface by hand. The potentials have no explicit long-range electrostatics. PET-MAD's energies favour large dipoles more than r²SCAN's do, so it probably exaggerates differences between layers. The slab's free faces can set its gap. The melt's height is fixed by an assumed volume for each oxide, which the added thickness mostly repeats.", "note": "This is one small glass. Its step scatters from glass to glass by 0.6 to 1.2 V, depending on the layer, so only the mean of many is a prediction. A state's shares are as the DFT code divides it among the atoms, and another division would give other shares.", "zero_of_the_shifts": "The blank only adds HfO₂ to HfO₂, which should shift nothing, yet its vacuum step lies 0.26 ± 0.05 V from that of the stack with no layer, for an unknown cause. So the zero of these shifts is unsure by about that much, and those from the blank were mostly more negative than the measured ones. This layer's mean shift is negative from the blank and positive from the stack with no layer, so the calculation doesn't show which way it moves a threshold.", "threshold_shift_of_all_cells_V": {"mean": -0.229, "standard_error": 0.067, "cells": 128, "mean_from_the_stack_with_no_layer": 0.036}, "r2SCAN": {"vacuum_step_hafnia_less_silica_eV": -0.832, "slab_gap_eV": 4.164, "highest_filled_state_shares": {"O": 0.96, "Si": 0.02, "Hf": 0.01, "Y": 0.01, "Ga": 0.0}, "lowest_empty_state_shares": {"O": 0.45, "Si": 0.01, "Hf": 0.42, "Y": 0.11, "Ga": 0.01}, "threshold_shift_V": 0.378, "largest_force_left_eV_per_angstrom": 0.055, "dopants": {"Ga": {"effective_coordination_number": 4.41, "oxygen_bond_angstrom": 1.867, "share_of_its_oxygens_on_Si": 0.56, "share_of_its_oxygens_on_Hf": 0.44}, "Y": {"effective_coordination_number": 5.2, "oxygen_bond_angstrom": 2.266, "share_of_its_oxygens_on_Si": 0.27, "share_of_its_oxygens_on_Hf": 0.77}}, "Si_O_Si_bridges": 41, "oxygens_on_one_Si": 14, "O_O_bonds": 0}, "structure_from_the_learned_potentials": {"cell_angstrom": [10.5, 10.5, 29.0], "elements": "O O Si Si Si O O O Si O O Si O O Si O Si O Si Si O O O O O Si O Si O O O O Si O Si Si O O Si O O O O Si O O O O O O Si O O Si O O O O O O Si O Si O Si Si O O O Si Si O O O O O O O Hf O O Hf O Hf O Hf Hf O Hf O Hf Hf O O Hf O O O Hf O O O O O O Hf O O Hf O O Hf O O Hf O Hf O Hf O Hf Hf Hf O Hf O Hf O O O Hf O O O O O O O O O Hf O O Hf Y O O O O Y O O Y O O Y Ga Y Ga O O Y O O", "tags": "11100011100110011011101000011110000000100010011110101111001111101011100022111121112122111221121122212221122111211111211112212211121212112211111211111111111111111111", "positions_angstrom": [[4.9, 9.67, 10.82], [8.818, 1.032, 13.384], [0.68, 6.304, 10.94], [5.177, 0.056, 6.783], [10.236, 8.836, 7.169], [8.065, 0.122, 8.482], [2.606, 3.256, 12.688], [1.86, 10.238, 10.151], [6.212, 2.666, 11.455], [1.141, 4.42, 7.562], [4.697, 5.555, 5.602], [1.399, 3.243, 11.653], [0.492, 10.266, 12.743], [2.021, 5.082, 5.198], [1.091, 3.98, 5.996], [2.996, 9.652, 12.792], [5.115, 10.173, 15.005], [6.965, 6.523, 6.746], [9.043, 9.999, 9.615], [4.828, 4.73, 9.425], [1.137, 6.328, 9.375], [5.476, 10.496, 8.346], [8.321, 8.896, 10.565], [4.266, 1.364, 6.384], [8.49, 2.088, 6.753], [3.159, 6.142, 5.728], [2.283, 10.496, 5.412], [5.227, 0.459, 9.876], [0.9, 4.784, 11.482], [1.599, 2.427, 10.259], [5.046, 6.092, 10.306], [9.384, 10.019, 6.373], [2.674, 8.983, 5.926], [4.204, 9.258, 6.503], [2.622, 1.268, 6.396], [8.585, 3.684, 6.409], [8.774, 4.814, 7.59], [2.877, 6.382, 7.315], [2.35, 1.141, 9.569], [6.706, 0.15, 6.177], [2.934, 7.616, 5.044], [1.292, 8.655, 6.758], [9.233, 9.476, 15.534], [8.154, 0.487, 6.904], [1.854, 2.555, 5.818], [9.567, 0.608, 10.685], [3.213, 4.638, 9.208], [5.166, 2.364, 12.655], [5.475, 3.618, 10.349], [9.471, 7.399, 6.976], [5.527, 6.453, 11.796], [7.084, 4.106, 5.819], [9.593, 6.587, 11.135], [9.934, 0.914, 12.242], [6.433, 1.276, 10.582], [4.612, 7.637, 12.368], [10.009, 3.853, 5.563], [5.543, 4.683, 7.966], [5.469, 9.849, 13.447], [7.953, 6.767, 9.126], [8.238, 7.28, 10.618], [7.655, 5.469, 14.4], [4.499, 9.243, 12.32], [2.164, 1.002, 7.956], [6.064, 5.267, 14.486], [2.068, 5.464, 8.379], [0.087, 2.461, 12.345], [3.914, 1.4, 9.864], [7.555, 3.323, 12.026], [8.352, 6.4, 7.608], [6.032, 5.204, 6.492], [10.206, 9.215, 8.749], [9.446, 3.294, 22.311], [1.941, 10.154, 21.692], [10.273, 1.738, 20.275], [9.72, 7.01, 15.725], [0.178, 1.252, 15.75], [1.351, 8.5, 16.229], [3.383, 8.554, 22.141], [0.141, 4.21, 15.256], [7.785, 4.327, 20.428], [10.061, 8.501, 17.273], [10.025, 8.638, 23.956], [6.059, 3.615, 21.261], [1.971, 1.559, 23.617], [3.152, 1.518, 21.954], [3.759, 1.748, 18.593], [5.061, 5.598, 21.164], [6.366, 2.274, 16.623], [4.2, 3.336, 22.107], [8.758, 1.375, 22.107], [0.948, 0.012, 19.78], [0.985, 8.536, 19.159], [6.882, 4.71, 22.852], [6.076, 0.133, 21.145], [10.071, 3.372, 18.241], [9.837, 6.988, 22.07], [7.284, 7.701, 23.882], [6.008, 6.574, 22.931], [7.738, 1.1, 20.134], [9.952, 10.129, 21.816], [1.576, 3.51, 21.818], [2.052, 8.606, 23.771], [6.797, 2.084, 22.239], [7.944, 2.419, 15.318], [0.698, 6.88, 23.531], [1.795, 6.77, 21.832], [2.296, 1.728, 20.171], [5.494, 7.3, 19.839], [2.521, 4.924, 20.004], [1.964, 4.985, 23.84], [3.967, 2.879, 14.11], [8.046, 8.041, 17.544], [6.344, 9.398, 15.74], [1.32, 2.876, 16.102], [2.489, 0.12, 18.375], [8.791, 5.198, 22.072], [5.567, 3.872, 15.198], [1.011, 3.424, 19.762], [4.725, 3.266, 17.6], [1.405, 6.563, 19.646], [3.095, 5.13, 22.132], [0.583, 3.342, 23.512], [5.776, 5.739, 18.501], [8.454, 8.497, 22.477], [9.967, 1.377, 23.799], [6.66, 9.566, 17.796], [10.355, 5.169, 20.242], [7.787, 0.727, 17.155], [7.451, 10.291, 22.475], [4.456, 5.244, 17.063], [9.988, 5.168, 23.852], [0.109, 6.44, 18.01], [5.468, 8.346, 21.694], [7.478, 6.916, 21.36], [6.625, 9.219, 19.783], [4.013, 6.721, 23.192], [4.379, 10.478, 22.379], [4.902, 1.716, 20.308], [5.29, 0.694, 17.763], [8.851, 1.712, 18.635], [3.455, 7.835, 20.129], [5.153, 8.231, 17.999], [0.759, 10.227, 23.405], [8.836, 3.546, 13.712], [7.511, 3.206, 17.996], [3.701, 9.613, 15.57], [7.088, 6.915, 11.706], [1.439, 7.465, 11.756], [8.647, 5.049, 18.579], [2.575, 1.72, 15.0], [2.08, 2.93, 17.996], [1.646, 10.219, 14.757], [5.381, 5.326, 12.995], [2.902, 4.364, 15.612], [7.804, 7.682, 15.258], [8.906, 0.773, 15.305], [1.124, 6.088, 15.96], [1.619, 9.258, 11.607], [9.973, 10.422, 18.351], [2.83, 6.382, 17.615], [3.113, 8.686, 17.609], [5.494, 6.344, 15.583], [5.176, 1.299, 15.149]]}, "structure_after_r2SCAN": {"cell_angstrom": [10.5, 10.5, 29.0], "elements": "O O Si Si Si O O O Si O O Si O O Si O Si O Si Si O O O O O Si O Si O O O O Si O Si Si O O Si O O O O Si O O O O O O Si O O Si O O O O O O Si O Si O Si Si O O O Si Si O O O O O O O Hf O O Hf O Hf O Hf Hf O Hf O Hf Hf O O Hf O O O Hf O O O O O O Hf O O Hf O O Hf O O Hf O Hf O Hf O Hf Hf Hf O Hf O Hf O O O Hf O O O O O O O O O Hf O O Hf Y O O O O Y O O Y O O Y Ga Y Ga O O Y O O", "tags": "11100011100110011011101000011110000000100010011110101111001111101011100022111121112122111221121122212221122111211111211112212211121212112211111211111111111111111111", "positions_angstrom": [[4.922, 9.528, 10.681], [8.835, 0.875, 13.214], [0.674, 6.244, 10.931], [5.177, 0.056, 6.783], [10.236, 8.836, 7.169], [8.065, 0.122, 8.482], [2.693, 3.255, 12.606], [1.877, 10.159, 10.07], [6.29, 2.629, 11.372], [1.141, 4.42, 7.562], [4.697, 5.555, 5.602], [1.454, 3.195, 11.618], [0.559, 10.179, 12.634], [2.021, 5.082, 5.198], [1.091, 3.98, 5.996], [3.056, 9.589, 12.672], [5.344, 10.108, 14.776], [6.965, 6.523, 6.746], [9.058, 10.01, 9.596], [4.834, 4.702, 9.413], [1.108, 6.302, 9.365], [5.476, 10.496, 8.346], [8.381, 8.913, 10.588], [4.266, 1.364, 6.384], [8.49, 2.088, 6.753], [3.159, 6.142, 5.728], [2.283, 10.496, 5.412], [5.236, 0.407, 9.873], [0.856, 4.717, 11.468], [1.619, 2.387, 10.221], [5.109, 6.07, 10.257], [9.384, 10.019, 6.373], [2.674, 8.983, 5.926], [4.204, 9.258, 6.503], [2.622, 1.268, 6.396], [8.585, 3.684, 6.409], [8.774, 4.814, 7.59], [2.877, 6.382, 7.315], [2.366, 1.09, 9.561], [6.706, 0.15, 6.177], [2.934, 7.616, 5.044], [1.292, 8.655, 6.758], [9.626, 9.362, 15.238], [8.154, 0.487, 6.904], [1.854, 2.555, 5.818], [9.641, 0.643, 10.589], [3.21, 4.65, 9.225], [5.268, 2.347, 12.579], [5.501, 3.56, 10.28], [9.471, 7.399, 6.976], [5.57, 6.42, 11.748], [7.084, 4.106, 5.819], [9.597, 6.572, 11.151], [10.016, 0.837, 12.151], [6.463, 1.204, 10.549], [4.618, 7.559, 12.349], [10.009, 3.853, 5.563], [5.543, 4.683, 7.966], [5.588, 9.854, 13.192], [7.971, 6.787, 9.124], [8.266, 7.3, 10.608], [7.781, 5.429, 14.226], [4.55, 9.162, 12.201], [2.164, 1.002, 7.956], [6.193, 5.21, 14.347], [2.068, 5.464, 8.379], [0.19, 2.361, 12.335], [3.917, 1.335, 9.92], [7.66, 3.286, 11.873], [8.352, 6.4, 7.608], [6.032, 5.204, 6.492], [10.206, 9.215, 8.749], [9.859, 3.105, 21.975], [2.353, 9.966, 21.356], [10.63, 1.57, 19.921], [10.034, 6.877, 15.329], [0.312, 1.172, 15.597], [1.649, 8.325, 15.969], [3.796, 8.366, 21.805], [0.345, 4.127, 15.008], [8.196, 4.153, 20.097], [10.358, 8.318, 16.988], [10.437, 8.45, 23.62], [6.469, 3.442, 20.936], [2.384, 1.371, 23.281], [3.564, 1.329, 21.618], [4.084, 1.541, 18.305], [5.473, 5.419, 20.832], [6.642, 2.162, 16.394], [4.613, 3.148, 21.771], [9.17, 1.187, 21.771], [1.293, -0.195, 19.495], [1.352, 8.342, 18.893], [7.294, 4.522, 22.516], [6.481, -0.061, 20.816], [10.486, 3.175, 17.825], [10.25, 6.8, 21.734], [7.696, 7.512, 23.546], [6.421, 6.386, 22.595], [8.126, 0.889, 19.787], [10.364, 9.941, 21.48], [1.988, 3.322, 21.482], [2.464, 8.417, 23.435], [7.213, 1.894, 21.88], [8.17, 2.394, 15.098], [1.11, 6.692, 23.195], [2.207, 6.581, 21.496], [2.646, 1.52, 19.871], [5.876, 7.134, 19.513], [2.921, 4.736, 19.681], [2.376, 4.797, 23.504], [4.064, 2.829, 14.031], [8.345, 7.873, 17.142], [6.631, 9.311, 15.396], [1.407, 2.782, 15.975], [2.781, -0.06, 18.047], [9.203, 5.009, 21.736], [5.77, 3.805, 15.082], [1.399, 3.241, 19.458], [5.049, 3.108, 17.423], [1.777, 6.371, 19.286], [3.507, 4.942, 21.796], [0.996, 3.154, 23.176], [6.133, 5.569, 18.186], [8.866, 8.309, 22.141], [10.379, 1.189, 23.463], [6.967, 9.385, 17.467], [10.743, 4.968, 19.877], [8.101, 0.566, 16.815], [7.863, 10.102, 22.139], [4.693, 5.065, 16.87], [10.4, 4.98, 23.516], [0.377, 6.299, 17.673], [5.88, 8.157, 21.358], [7.895, 6.734, 21.028], [7.04, 9.015, 19.444], [4.425, 6.533, 22.856], [4.791, 10.29, 22.043], [5.248, 1.479, 20.004], [5.636, 0.507, 17.507], [9.222, 1.513, 18.292], [3.86, 7.678, 19.814], [5.486, 8.067, 17.69], [1.171, 10.039, 23.069], [8.984, 3.557, 13.532], [7.872, 3.009, 17.753], [3.948, 9.519, 15.345], [7.112, 6.962, 11.7], [1.477, 7.383, 11.734], [9.003, 4.868, 18.225], [2.712, 1.618, 14.876], [2.46, 2.775, 17.74], [1.798, 10.121, 14.621], [5.477, 5.236, 12.875], [3.118, 4.26, 15.424], [8.176, 7.638, 14.849], [9.082, 0.648, 15.077], [1.429, 5.982, 15.609], [1.67, 9.168, 11.514], [10.289, 10.184, 18.074], [3.069, 6.234, 17.418], [3.434, 8.514, 17.317], [5.544, 6.263, 15.396], [5.378, 1.224, 14.986]]}, "run_times": ["melt and quench of 2 cells with the learned potential PET-MAD, 64 runs (164 atoms): 2,831 to 5,038 s each on 4 vCPUs (AMD EPYC, Intel Xeon).", "r²SCAN relaxation, 128 runs (164 atoms): 103 to 878 s each on 16 vCPUs (AMD EPYC, Intel Xeon).", "HSE06 single point, 4 runs (164 atoms): 434 to 702 s each on 16 vCPUs (AMD EPYC, Intel Xeon)."]}